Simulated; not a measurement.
{"formula": "InAl3As4", "space_group": "P-43m", "property": "a dopant's or impurity's charge states, levels and formation energy", "of": {"defect": "Cr on Al's site"}, "series": ["Guests on Al's site in InAl3As4 (P-43m)", "Cr on Al's site in different crystals"], "results": {"r²SCAN": {"method": {"name": "r²SCAN supercell at one k-point, searched from several starting structures in PBEsol, corrected for its size, and set against HSE06's band edges, with the energies of the states that are stable or nearly so from a larger supercell of 96 atoms", "program": "VASP 6.6.1 for the supercells and the alignment of the band edges, and our DFT code for the host's permittivities, gap in HSE06 and competing phases, with our own scripts for the search, the relaxations and the size correction", "known_error": "As it's run here, against 45 measured levels of 3d metals on a site (19 in Si or Ge), this method was 0.21 eV off on average, or 17% of the gap (101% at worst), and mostly too high, where guessing mid-gap is 24% off. Any that it didn't find in the gap (8) count as at its edge. That missed our pass mark, since it often mistook the change from one guest to another. As it's run here, 30 levels of 3d metals were 0.19 eV from measured ones on average, or 22% of their mean depth, and mostly too high. Any that it didn't find in the gap (1) count as at its edge. The tests of the method as it's run here weren't blind: the calculation, and our rules for which values count, were refined after results on those cases had been seen, though nothing was fitted to them. With earlier builds and no larger supercell, a blind test passed our mark on 28 levels of Ti to Cu, nearly all in tetrahedral semiconductors, whose depths were 0.18 eV from measured ones on average (21% of the mean depth), though both in gaps of over 3.5 eV were 0.8 eV too high. Formation energies were checked only for 8 interstitial 3d metals in Si, and were 0.43 eV (16%) from measured ones on average, and mostly too low.", "formation_energies": "They are VASP's, all shifted by under 0.01 eV, which is our DFT code's difference from it on single points at a charge of 0, each with its own elements. That is because VASP's PAW files here are lighter."}, "values": {"host_band_gap_in_HSE06_eV": 2.15, "stable_charges": [1, 0, -1, -2], "transition_levels": [{"charges": "+1/0", "above_valence_band_eV": 0.38, "below_conduction_band_eV": 1.77}, {"charges": "0/-1", "above_valence_band_eV": 1.2, "below_conduction_band_eV": 0.95}, {"charges": "-1/-2", "above_valence_band_eV": 1.96, "below_conduction_band_eV": 0.19}], "formation_energy_with_fermi_level_at_valence_band_top_eV": {"+1": 0.91, "0": 1.29, "-1": 2.5, "-2": 4.46}, "formation_energy_with_fermi_level_in_mid_gap_eV": 1.29, "growth_for_these_energies": {"favours_the_defect": "most", "chemical_potentials_from_elements_at_0_K_eV": {"Cr": -0.02, "Al": -0.48}, "in_equilibrium_with": ["the phases into which the crystal would decompose, in its place", "solid CrAs from the Materials Project", "solid AlAs from the Materials Project"]}, "unpaired_electrons": {"+1": 2, "0": 3, "-1": 4, "-2": 5}, "capture_of_a_carrier": {"charge_before": -1, "captures": "hole", "zero_phonon_line_eV": 1.2, "relaxation_energy_eV": 0.15, "mean_phonon_energy_meV": 26, "huang_rhys_factor": 5.9, "classical_barrier_to_nonradiative_capture_eV": 1.82, "emission_peak_if_radiative_eV": 1.05, "emission_width_at_300_K_eV": 0.22}}, "bader_charges": {"method": "Bader's partition of r²SCAN's density in our DFT code, on VASP's structures and spins, in units of e. They are usually much smaller than formal charges.", "by_the_cell's_charge": {"+1": {"guest": 1.05, "atom_that_it_replaces": 2.09, "nearest_neighbours": [{"element": "As", "count": 4, "mean_charge": -1.41, "in_the_perfect_crystal": -1.78}]}, "0": {"guest": 1.03, "atom_that_it_replaces": 2.09, "nearest_neighbours": [{"element": "As", "count": 4, "mean_charge": -1.51, "in_the_perfect_crystal": -1.78}]}, "−1": {"guest": 0.95, "atom_that_it_replaces": 2.09, "nearest_neighbours": [{"element": "As", "count": 4, "mean_charge": -1.61, "in_the_perfect_crystal": -1.78}]}, "−2": {"guest": 0.75, "atom_that_it_replaces": 2.09, "nearest_neighbours": [{"element": "As", "count": 4, "mean_charge": -1.66, "in_the_perfect_crystal": -1.78}]}}}, "second_code": {"method": "Our DFT code repeated the stable states in r²SCAN as single points on VASP's structures and spins, with its own PAW files and its own energies of the elements. It then searched each for a lower electronic state, with the spin free and the atoms held. The structures, the band edges, any change in a larger supercell and any hydrogen-like estimate are taken from the first calculation, so those aren't checked.", "levels_above_valence_band": {"(+1/0)": {"VASP_eV": 0.38, "dft_eV": 0.4, "difference_as_percent_of_the_gap": 0.7}, "(0/−1)": {"VASP_eV": 1.2, "dft_eV": 1.21, "difference_as_percent_of_the_gap": 0.4}, "(−1/−2)": {"VASP_eV": 1.96, "dft_eV": 1.98, "difference_as_percent_of_the_gap": 0.8}}, "formation_energy_from_the_elements_in_mid_gap": {"VASP_eV": 1.75, "dft_eV": 1.75, "difference_as_percent": -0.1}, "search_by_charge": {"+1": "It found no state more than 0.05 eV lower.", "0": "It found no state more than 0.05 eV lower.", "−1": "It found no state more than 0.05 eV lower.", "−2": "It found no state more than 0.05 eV lower."}}}, "HSE06": {"method": {"name": "HSE06 supercell at one k-point, with the atoms relaxed from where r²SCAN left them after a search in PBEsol, and corrected for its size, with r²SCAN's changes of energy in a larger supercell of 96 atoms", "program": "Our DFT code, after the semilocal runs in VASP 6.6.1, with our own scripts for the search, the relaxations and the size correction", "known_error": "As it's run here, against 45 measured levels of 3d metals on a site (19 in Si or Ge), this method was 0.18 eV off on average, or 16% of the gap (101% at worst), where guessing mid-gap is 24% off. Any that it didn't find in the gap (7) count as at its edge. That missed our pass mark, since it often mistook the change from one guest to another. As it's run here, 30 levels of 3d metals were 0.18 eV from measured ones on average, or 21% of their mean depth. Any that it didn't find in the gap (5) count as at its edge. The tests of the method as it's run here weren't blind: the calculation, and our rules for which values count, were refined after results on those cases had been seen, though nothing was fitted to them."}, "values": {"host_band_gap_eV": 2.15, "stable_charges": [1, 0, -1, -2], "transition_levels": [{"charges": "+1/0", "above_valence_band_eV": 0.08, "below_conduction_band_eV": 2.07}, {"charges": "0/-1", "above_valence_band_eV": 0.95, "below_conduction_band_eV": 1.2}, {"charges": "-1/-2", "above_valence_band_eV": 2.01, "below_conduction_band_eV": 0.14}], "capture_of_a_carrier": {"charge_before": 0, "captures": "electron", "zero_phonon_line_eV": 1.2, "relaxation_energy_eV": 0.19, "mean_phonon_energy_meV": 27, "huang_rhys_factor": 6.9, "classical_barrier_to_nonradiative_capture_eV": 1.38, "emission_peak_if_radiative_eV": 1.01, "emission_width_at_300_K_eV": 0.24}}, "second_code": {"method": "For a random sample, VASP repeated this study in HSE06 with its own PAW files, from the same structures of r²SCAN's, which it relaxed. It shares the host's gap, the step from the supercell's k-point to the valence-band top, the permittivity and r²SCAN's changes in a larger supercell. It tried only the spins that r²SCAN had, and made no search for a lower state.", "levels_above_valence_band": {"(+1/0)": {"dft_eV": 0.08, "VASP_eV": 0.08, "difference_as_percent_of_the_gap": 0.2}, "(0/−1)": {"dft_eV": 0.95, "VASP_eV": 0.95, "difference_as_percent_of_the_gap": 0.0}, "(−1/−2)": {"dft_eV": 2.01, "VASP_eV": 2.0, "difference_as_percent_of_the_gap": -0.8}}, "formation_energy_from_the_elements_in_mid_gap": {"dft_eV": 1.53, "VASP_eV": 1.48, "difference_as_percent": -3.0}}}, "DD-RSH-CAM": {"method": {"name": "DD-RSH-CAM supercell at one k-point, with the atoms relaxed from where r²SCAN left them after a search in PBEsol, and corrected for its size, with r²SCAN's changes of energy in a larger supercell of 96 atoms", "program": "Our DFT code, after the semilocal runs in VASP 6.6.1, with our own scripts for the search, the relaxations and the size correction", "known_error": "As it's run here, against 42 measured levels of 3d metals on a site (19 in Si or Ge), this method was 0.23 eV off on average, or 19% of the gap (89% at worst), where guessing mid-gap is 24% off. Any that it didn't find in the gap (7) count as at its edge. That missed our pass mark, since it often mistook the change from one guest to another. It gave no value for 3 more. As it's run here, 27 levels of 3d metals were 0.44 eV from measured ones on average, or 51% of their mean depth. We count that as a miss. Any that it didn't find in the gap (7) count as at its edge. It gave no value for 3 more, which may be the harder ones. The tests of the method as it's run here weren't blind: the calculation, and our rules for which values count, were refined after results on those cases had been seen, though nothing was fitted to them."}, "values": {"host_band_gap_eV": 2.26, "stable_charges": [0, -1], "transition_levels": [{"charges": "0/-1", "above_valence_band_eV": 0.69, "below_conduction_band_eV": 1.57}], "capture_of_a_carrier": {"charge_before": 0, "captures": "electron", "zero_phonon_line_eV": 1.57, "relaxation_energy_eV": 0.2, "mean_phonon_energy_meV": 28, "huang_rhys_factor": 7.1, "classical_barrier_to_nonradiative_capture_eV": 2.39, "emission_peak_if_radiative_eV": 1.37, "emission_width_at_300_K_eV": 0.25}}, "second_code": {"method": "For a random sample, VASP repeated this study in DD-RSH-CAM with its own PAW files, from the same structures of r²SCAN's, which it relaxed. It shares the host's gap, the step from the supercell's k-point to the valence-band top, the permittivity and r²SCAN's changes in a larger supercell. It tried only the spins that r²SCAN had, and made no search for a lower state.", "no_value": "Its levels aren't settled, since not every run finished soundly."}}}, "formation_energy_from_the_elements_in_mid_gap": {"about": "The guest comes from its element at 0 K, and any atom that it replaces returns to its own, so no compound limits their chemical potentials. The Fermi level is in the middle of HSE06's gap, and each method has its own lowest charge there. The elements have r²SCAN's structures and magnetic orders in each method, but for weak moments and moves worth under 0.05 eV, and any change that r²SCAN found in a larger supercell is added in each. Unless it's noted otherwise, the r²SCAN and rev-vdW-DF2 values are VASP's, shifted by our DFT code's difference from it on single points in r²SCAN. The HSE06 value comes from the same code and supercells as its levels, with no dispersion forces. The rev-vdW-DF2 value comes from single points in VASP on r²SCAN's structures and spins, at each charge within 0.5 eV of the lowest in r²SCAN. HSE06's and rev-vdW-DF2's formation energies haven't been checked against measurements. The charge in mid-gap is 0 in r²SCAN, −1 in HSE06, 0 in rev-vdW-DF2. HSE06's value rests on elemental Cr, and a hybrid is poorly suited to a magnetic metal.", "r²SCAN": {"program": "VASP, shifted towards our DFT code", "charge": 0, "energy_eV": 1.75}, "HSE06": {"program": "our DFT code", "charge": -1, "energy_eV": 1.53, "by_charge_with_fermi_level_at_valence_band_top_eV": {"+1": 1.57, "0": 1.65, "−1": 2.6, "−2": 4.62}}, "rev-vdW-DF2": {"program": "VASP, shifted towards our DFT code", "charge": 0, "energy_eV": 2.06}, "agreement": {"on_the_sign": "they agree", "spread_eV": 0.53, "spread_as_percent_of_the_mean_size": 30}}, "explaining_quantities": {"about": "These are for the first supercell, and the charges that came out stable, except those whose energy is only an estimate. Each functional relaxes from the last one's structure, and stops once it's predicted to gain under 8 meV more (16 in r²SCAN, after its first step), so distances may be a few hundredths of an Å off its own minimum, or still the last one's. One k-point can split bonds that should be equal, by as much as 6% for a soft centre in a narrow gap, and so a splitting of that size doesn't show a real distortion. A guest's move off its site may be false too. Orbitals are Kohn–Sham ones at the supercell's one k-point, which misses the band edges, and count from that functional's own valence-band top with no correction for the cell's charge, so they aren't transition levels. The nearest atoms needn't all be bonded.", "host_band_edges_on_r²SCAN's_structure_with_the_mean_potentials_aligned": {"r²SCAN": {"valence_band_top_eV": 0.0, "conduction_band_bottom_eV": 1.87}, "HSE06": {"valence_band_top_eV": -0.21, "conduction_band_bottom_eV": 1.94}}, "host_static_permittivity_in_r²SCAN_principal_values": [11.2, 11.2, 11.2], "r²SCAN": {"moments_and_shares": "within VASP's atomic spheres", "nearest_atoms_of_the_replaced_atom_Å": {"As": [2.47, 2.47, 2.47, 2.47]}, "by_charge": {"+1": {"nearest_atoms_Å": {"As": [2.43, 2.43, 2.44, 2.44]}, "guest_off_its_site_Å": 0.01, "largest_move_of_a_host_atom_Å": 0.05, "the_cell's_moment_μB": 2, "moment_on_the_guest_μB": 2.62, "highest_filled_orbital": {"eV": -0.45, "percent_on_the_guest": 12}, "lowest_empty_orbital": {"eV": 0.28, "percent_on_the_guest": 54}}, "0": {"nearest_atoms_Å": {"As": [2.48, 2.48, 2.48, 2.48]}, "guest_off_its_site_Å": 0.03, "largest_move_of_a_host_atom_Å": 0.1, "the_cell's_moment_μB": 3, "moment_on_the_guest_μB": 3.0, "highest_filled_orbital": {"eV": 0.17, "percent_on_the_guest": 53}, "lowest_empty_orbital": {"eV": 0.86, "percent_on_the_guest": 60}}, "-1": {"nearest_atoms_Å": {"As": [2.51, 2.51, 2.51, 2.51]}, "guest_off_its_site_Å": 0.01, "largest_move_of_a_host_atom_Å": 0.11, "the_cell's_moment_μB": 4, "moment_on_the_guest_μB": 3.31, "highest_filled_orbital": {"eV": 0.84, "percent_on_the_guest": 64}, "lowest_empty_orbital": {"eV": 1.36, "percent_on_the_guest": 68}}, "-2": {"nearest_atoms_Å": {"As": [2.52, 2.52, 2.52, 2.52]}, "guest_off_its_site_Å": 0.01, "largest_move_of_a_host_atom_Å": 0.07, "the_cell's_moment_μB": 5, "moment_on_the_guest_μB": 3.58, "highest_filled_orbital": {"eV": 1.51, "percent_on_the_guest": 74}, "lowest_empty_orbital": {"eV": 2.35, "percent_on_the_guest": 2}}}}, "HSE06": {"moments_and_shares": "Hirshfeld's and Voronoi's, in our DFT code", "nearest_atoms_of_the_replaced_atom_Å": {"As": [2.47, 2.47, 2.47, 2.47]}, "by_charge": {"+1": {"nearest_atoms_Å": {"As": [2.45, 2.46, 2.46, 2.46]}, "guest_off_its_site_Å": 0.01, "largest_move_of_a_host_atom_Å": 0.05, "the_cell's_moment_μB": 2, "moment_on_the_guest_μB": 3.11, "highest_filled_orbital": {"eV": -0.51, "percent_on_the_guest": 2}, "lowest_empty_orbital": {"eV": 0.52, "percent_on_the_guest": 35}}, "0": {"nearest_atoms_Å": {"As": [2.49, 2.49, 2.49, 2.49]}, "guest_off_its_site_Å": 0.03, "largest_move_of_a_host_atom_Å": 0.12, "the_cell's_moment_μB": 3, "moment_on_the_guest_μB": 3.38, "highest_filled_orbital": {"eV": -0.16, "percent_on_the_guest": 17}, "lowest_empty_orbital": {"eV": 1.25, "percent_on_the_guest": 43}}, "-1": {"nearest_atoms_Å": {"As": [2.52, 2.52, 2.53, 2.53]}, "guest_off_its_site_Å": 0.0, "largest_move_of_a_host_atom_Å": 0.12, "the_cell's_moment_μB": 4, "moment_on_the_guest_μB": 3.72, "highest_filled_orbital": {"eV": 0.41, "percent_on_the_guest": 32}, "lowest_empty_orbital": {"eV": 2.04, "percent_on_the_guest": 54}}, "-2": {"nearest_atoms_Å": {"As": [2.53, 2.53, 2.53, 2.54]}, "guest_off_its_site_Å": 0.01, "largest_move_of_a_host_atom_Å": 0.08, "the_cell's_moment_μB": 5, "moment_on_the_guest_μB": 4.2, "highest_filled_orbital": {"eV": 1.27, "percent_on_the_guest": 52}, "lowest_empty_orbital": {"eV": 2.65, "percent_on_the_guest": 1}}}}, "DD-RSH-CAM": {"moments_and_shares": "Hirshfeld's and Voronoi's, in our DFT code", "nearest_atoms_of_the_replaced_atom_Å": {"As": [2.47, 2.47, 2.47, 2.47]}, "by_charge": {"0": {"nearest_atoms_Å": {"As": [2.51, 2.51, 2.51, 2.52]}, "guest_off_its_site_Å": 0.04, "largest_move_of_a_host_atom_Å": 0.13, "the_cell's_moment_μB": 3, "moment_on_the_guest_μB": 3.55, "highest_filled_orbital": {"eV": -0.3, "percent_on_the_guest": 7}, "lowest_empty_orbital": {"eV": 1.29, "percent_on_the_guest": 38}}, "-1": {"nearest_atoms_Å": {"As": [2.56, 2.56, 2.56, 2.56]}, "guest_off_its_site_Å": 0.01, "largest_move_of_a_host_atom_Å": 0.13, "the_cell's_moment_μB": 4, "moment_on_the_guest_μB": 3.78, "highest_filled_orbital": {"eV": 0.12, "percent_on_the_guest": 17}, "lowest_empty_orbital": {"eV": 2.64, "percent_on_the_guest": 37}}}}}, "structure": {"host": {"relaxed_in": "r²SCAN", "relaxed_by": "our DFT code", "cell": {"a": 5.781}, "sites": [["In", "1a", 0, 0, 0], ["Al", "3c", 0, 0.5, 0.5], ["As", "4e", 0.2605, 0.2605, 0.2605]], "starting_structure": "an ordered model of a disordered alloy, made by putting other elements into a structure from the Materials Project or the Crystallography Open Database and relaxing it with the learned potential PET-OMat"}, "defect_in_r²SCAN": {"supercell_vectors_Å": [[-5.781, -5.781, 5.781], [-5.781, 5.781, 5.781], [-5.781, 0.0, -11.561]], "the_16_nearest_atoms_from_the_guest_by_charge_Å": {"+1": [["As", 1.52, 1.35, 1.34], ["As", -1.51, 1.35, -1.35], ["As", 1.51, -1.35, -1.36], ["As", -1.51, -1.36, 1.35], ["In", 0.04, -2.88, 2.86], ["In", 0.0, 2.87, 2.87], ["In", -0.03, -2.88, -2.88], ["In", 0.01, 2.87, -2.89], ["Al", -2.9, 0.02, 2.9], ["Al", -2.91, -2.9, -0.03], ["Al", 2.91, -2.9, 0.02], ["Al", -2.91, 2.9, 0.03], ["Al", 2.92, -0.04, 2.89], ["Al", -2.91, -0.03, -2.9], ["Al", 2.91, 0.02, -2.91], ["Al", 2.92, 2.9, -0.04]], "0": [["As", 1.6, -1.32, -1.36], ["As", -1.6, -1.31, 1.37], ["As", 1.58, 1.38, 1.33], ["As", -1.58, 1.38, -1.33], ["In", 0.02, -2.8, 2.82], ["In", -0.01, -2.8, -2.83], ["In", 0.03, 2.87, 2.83], ["In", -0.02, 2.86, -2.84], ["Al", -2.95, -2.86, 0.01], ["Al", 2.95, -2.86, -0.01], ["Al", -2.94, 0.02, -2.88], ["Al", 2.94, 0.02, 2.88], ["Al", 2.95, 0.04, -2.9], ["Al", -2.95, 0.03, 2.91], ["Al", 2.93, 2.93, -0.03], ["Al", -2.94, 2.93, 0.03]], "-1": [["As", -1.57, -1.34, 1.42], ["As", 1.58, -1.34, -1.42], ["As", -1.59, 1.32, -1.43], ["As", 1.59, 1.32, 1.43], ["In", 0.04, 2.82, 2.85], ["In", -0.03, 2.82, -2.86], ["In", -0.02, -2.85, 2.85], ["In", 0.03, -2.85, -2.86], ["Al", -2.89, 2.84, -0.02], ["Al", 2.9, 2.84, 0.02], ["Al", -2.9, -2.86, 0.03], ["Al", 2.91, -2.86, -0.03], ["Al", -2.94, 0.0, -2.94], ["Al", -2.95, -0.04, 2.93], ["Al", 2.96, -0.04, -2.93], ["Al", 2.95, 0.0, 2.94]], "-2": [["As", -1.55, -1.41, 1.39], ["As", -1.56, 1.4, -1.4], ["As", 1.56, -1.41, -1.38], ["As", 1.58, 1.39, 1.4], ["In", 0.05, 2.85, 2.85], ["In", -0.03, 2.85, -2.85], ["In", 0.06, -2.89, -2.86], ["In", -0.04, -2.89, 2.86], ["Al", -2.9, -0.06, 2.88], ["Al", -2.89, 2.89, -0.03], ["Al", -2.89, 0.03, -2.89], ["Al", 2.91, -0.06, -2.87], ["Al", 2.91, 2.89, 0.04], ["Al", 2.91, 0.03, 2.89], ["Al", -2.9, -2.91, 0.06], ["Al", 2.92, -2.91, -0.05]]}}}, "notes": {"on all the methods": ["Charges from +3 to −3 were calculated, in a supercell of 48 atoms whose images lie 10.0 Å apart. There, at one mean-value k-point, away from Γ, VASP relaxed 52 defect structures with PBEsol, and then, with r²SCAN, the best at each charge that the defect held. A relaxation stops, often at its first step in the second functional, once it is predicted to gain under 4 meV more in the first or 8 meV in the second (16 after its first step), and that gain is counted. One that runs out of steps may have up to 50 meV left. The size correction (after Kumagai and Oba) uses a static permittivity of 11.2. Of the structures in PBEsol, 16 began from random distortions, at charges of +1, 0, −1 and −2. Where PBEsol left other forms near the best there, the lowest few were relaxed in r²SCAN too. That stage found no clearly lower state that is counted.", "Only the nearest neighbours are listed, so longer bonds may be left out.", "Every value leaves out spin–orbit coupling, which in r²SCAN narrows the host's gap by 0.10 eV (5%).", "The host was relaxed with its symmetry kept. On a coarser k-mesh that both codes took, VASP's gap with the supercell's PAW files differs from our DFT code's in HSE06 by +0.001 eV (+0.0%), and in DD-RSH-CAM by +0.015 eV (+0.7%).", "DD-RSH-CAM's share of exact exchange comes from the electronic permittivity in r²SCAN, and wasn't made self-consistent. Fitted to the screening in the random-phase approximation on r²SCAN's bands, its inverse range is 1.19 Å⁻¹.", "The search can still miss a lower structure. In 91 settled defects of a random sample, twelve further random starting structures at each charge that they held lowered the least energy at some Fermi level by over 0.1 eV in 11, in r²SCAN's first supercell. The median of those falls was 0.4 eV (17% of the gap), and the largest 1.9 eV. Counting unstable charges too, 27 of 424 states fell by over 0.1 eV. This record's values include no such further random structures.", "To scale any error here, 0.1 eV is 4.6% of this crystal's gap in HSE06. The tests and other runs of ours that the methods' notes cite mostly used earlier builds of the programs."], "on r²SCAN": ["Aligned by the mean electrostatic potential, HSE06's valence-band top lies 0.21 eV below r²SCAN's, and its conduction-band bottom 0.07 eV above r²SCAN's, whose gap is 1.87 eV with the supercell's settings. Unless it is said below, a deep level stays put while those edges move, so its depth changes by that edge's shift.", "With r²SCAN, VASP also relaxed the states that are stable or nearly so in a larger supercell, of 96 atoms whose images lie 14.2 Å apart, and corrected them likewise. That changed their energies by −0.13 eV at +1, −0.04 eV at 0, +0.01 eV at −1 and −0.03 eV at −2. The results include those changes, while the structures and the relaxation that follows a capture are the first cell's. Any other charge takes the change of the nearest one that was repeated. Counting from the valence-band top, the first cell alone gave (+1/0) at 0.29 eV; (0/−1) at 1.16 eV; (−1/−2) at 2.00 eV.", "At a charge of +1, with two unpaired electrons and 81% of the atoms' spin on one Cr, it has 4 As at 2.44 Å, where Al had 4 As at 2.47 Å. At a charge of 0, with three unpaired electrons and 88% of the atoms' spin on one Cr, it has 4 As at 2.48 Å, where Al had 4 As at 2.47 Å. At a charge of −1, with four unpaired electrons and 92% of the atoms' spin on one Cr, it has 4 As at 2.51 Å, where Al had 4 As at 2.47 Å. At a charge of −2, with five unpaired electrons and 91% of the atoms' spin on one Cr, it has 4 As at 2.52 Å, where Al had 4 As at 2.47 Å.", "These energies put the crystal 11 meV per atom above its competing phases of other formulas, which is within the functional's error, so it is taken as level with them, which narrows the chemical potentials' range or fixes them.", "At a charge of −1 the defect can capture a hole from the valence-band top, which frees 1.20 eV. The atoms then move, by 2.5 amu^½ Å in mass-weighted distance, and give 0.15 eV to phonons, so the emission peaks at 1.05 eV. Of that relaxation, 0.04 eV is the correction for the cell's size, mostly for the ions' polarisation beyond it. The motion and its forces are only those within the cell. By the forces that set off that motion, the phonons' mean energy is 26 meV, and so the Huang–Rhys factor is 5.9. That makes the band 0.15 eV wide at half its height in the cold, and 0.22 eV at 300 K. The two states' parabolas cross 1.8 eV up, which is the classical barrier to capture without light. Any error in HSE06's gap passes into these energies. Stiff modes rule the phonons' mean energy, so the Huang–Rhys factor is a lower bound. This isn't the light of a transition within Cr's own d or f shells, which wasn't calculated. In our tests of an earlier version of this method in GaN, emission peaks were 0.15 to 0.9 eV too low, or 4 to 26% of its gap.", "Where Cr has a partly filled d or f shell, its levels are less sure, since r²SCAN misplaces such a shell. That near the conduction-band bottom, and at so high a charge, (−1/−2) may not lie in the gap at all, given the error of the correction for the cell's size.", "With the Fermi level at the valence-band top, the formation energy is 2.88 eV at a charge of +3. By these runs that charge is never stable, and in a larger cell the defect may not keep it.", "No formation energy is given at a charge of −3, where the spin that lay lowest in PBEsol had some of its charge in a band, so that the one that was kept may be an excited state.", "At a charge of +2, where it isn't stable, the last carriers may be the band's own, which only so small a cell holds near the defect.", "The chemical potentials rest on energies at 0 K in r²SCAN, by our DFT code, of the elements, the host and any competing phases, each relaxed within its symmetry and searched for lower magnetic states in small cells. Those phases were picked from lists of known and predicted crystals by earlier calculations and learned potentials' estimates, so one may have been missed. Unmeasured cells that seem to be only the host with a little of the guest weren't counted.", "The formation energy depends only on the difference between the two chemical potentials, and other pairs may give the same."], "on HSE06": ["Our DFT code then relaxed the perfect cell and nine of the defect's structures in HSE06, on the same lattice. The perfect cell's atoms moved by up to 0.01 Å, which gained 0.00 eV, and the defect's structures were given the same moves beforehand. The valence-band top and the gap of 2.15 eV are HSE06's by our DFT code for the crystal's own cell, whose atoms were relaxed likewise, but on a k-mesh and with its symmetry kept. That hardly changed the gap.", "At each structure's end our DFT code searched for a lower electronic state, with the net spin free. The atoms were held in that search, so it can miss a state that is lower only once they have moved. At a charge of +3 it found a state 0.78 eV lower, with a net moment of 0.0 μB, which isn't counted, since a carrier is in a band or a wide orbital there, which gains too much by exchange with itself in so small a cell. At a charge of −3 it found a state 2.68 eV lower, with a net moment of 4.0 μB, which isn't counted, since a carrier is in a band or a wide orbital there, which gains too much by exchange with itself in so small a cell.", "With r²SCAN, VASP also relaxed the states that are stable or nearly so in a larger supercell, of 96 atoms whose images lie 14.2 Å apart, and corrected them likewise. That changed their energies by −0.13 eV at +1, −0.04 eV at 0, +0.01 eV at −1 and −0.03 eV at −2. HSE06 wasn't run in that cell, and its energies at those charges are given the same changes. Any other charge takes the change of the nearest one that was repeated.", "As the Fermi level rises through the gap, the defect's charge goes from +1 to 0, then −1, then −2. (+1/0) lies 0.08 eV above the valence-band top and 2.07 eV below the conduction-band bottom. (0/−1) lies 0.95 eV above the valence-band top and 1.20 eV below the conduction-band bottom. (−1/−2) lies 2.01 eV above the valence-band top and 0.14 eV below the conduction-band bottom.", "Counting from the valence-band top, the study from r²SCAN's energies, in the same gap, has (+1/0) at 0.38 eV; (0/−1) at 1.20 eV; (−1/−2) at 1.96 eV.", "At a charge of +1, with two unpaired electrons and 74% of the atoms' spin on one Cr, it has 4 As at 2.46 Å, where Al had 4 As at 2.47 Å. At a charge of 0, with three unpaired electrons and 89% of the atoms' spin on one Cr, it has 4 As at 2.49 Å, where Al had 4 As at 2.47 Å. At a charge of −1, with four unpaired electrons and 93% of the atoms' spin on one Cr, it has 4 As at 2.53 Å, where Al had 4 As at 2.47 Å. At a charge of −2, with five unpaired electrons and 84% of the atoms' spin on one Cr, it has 4 As at 2.53 Å, where Al had 4 As at 2.47 Å.", "In HSE06 some of the charge is in a band at a charge of +2, so that state is left out.", "The defect's own relaxation in HSE06 gained 0.03 eV at +3, 0.01 eV at +1, 0.01 eV at 0, 0.01 eV at −1, 0.01 eV at −2 and 0.07 eV at −3.", "At a charge of 0 the defect can capture an electron from the conduction-band bottom, which frees 1.20 eV. The atoms then move, by 2.6 amu^½ Å in mass-weighted distance, and give 0.19 eV to phonons, so the emission peaks at 1.01 eV. Of that relaxation, 0.04 eV is the correction for the cell's size, mostly for the ions' polarisation beyond it. The motion and its forces are only those within the cell. By the forces that set off that motion, the phonons' mean energy is 27 meV, and so the Huang–Rhys factor is 6.9. That makes the band 0.17 eV wide at half its height in the cold, and 0.24 eV at 300 K. The two states' parabolas cross 1.4 eV up, which is the classical barrier to capture without light. Any error in HSE06's gap passes into these energies. Stiff modes rule the phonons' mean energy, so the Huang–Rhys factor is a lower bound. This isn't the light of a transition within Cr's own d or f shells, which wasn't calculated. This hybrid's light, as it's calculated here, wasn't checked against measurement.", "Where Cr has a partly filled d or f shell, its levels are less sure, since its starting structures and spins come from semilocal functionals, and a hybrid too can misplace such a shell. That near the conduction-band bottom, and at so high a charge, (−1/−2) may not lie in the gap at all, given the error of the correction for the cell's size.", "The level (+1/0) lies so near the valence-band top that the charge +1 may not be stable."], "on DD-RSH-CAM": ["Our DFT code then relaxed the perfect cell and nine of the defect's structures in DD-RSH-CAM, on the same lattice. The perfect cell's atoms hardly moved. The valence-band top and the gap of 2.26 eV are DD-RSH-CAM's by our DFT code for the crystal's own cell, whose atoms were relaxed likewise, but on a k-mesh and with its symmetry kept. That hardly changed the gap. DD-RSH-CAM's share of exact exchange falls from 100% at short range to 11% at long range, which is the inverse of the crystal's electronic permittivity, and is half way between at 0.4 Å.", "At each structure's end our DFT code searched for a lower electronic state, with the net spin free. The atoms were held in that search, so it can miss a state that is lower only once they have moved. At a charge of +3 it found a state 2.35 eV lower, with a net moment of 2.0 μB, which isn't counted, since a carrier is in a band or a wide orbital there, which gains too much by exchange with itself in so small a cell.", "With r²SCAN, VASP also relaxed the states that are stable or nearly so in a larger supercell, of 96 atoms whose images lie 14.2 Å apart, and corrected them likewise. That changed their energies by −0.13 eV at +1, −0.04 eV at 0, +0.01 eV at −1 and −0.03 eV at −2. DD-RSH-CAM wasn't run in that cell, and its energies at those charges are given the same changes. Any other charge takes the change of the nearest one that was repeated.", "As the Fermi level rises through the gap, the defect's charge goes from 0 to −1. (0/−1) lies 0.69 eV above the valence-band top and 1.57 eV below the conduction-band bottom. No positive state was found to be stable in the gap (though the crossing (+1/0) lies only 0.04 eV inside the valence band).", "Counting from the valence-band top, the study from r²SCAN's energies, in HSE06's gap of 2.2 eV, has (+1/0) at 0.38 eV; (0/−1) at 1.20 eV; (−1/−2) at 1.96 eV. That puts (+1/0) 1.77 eV, (0/−1) 0.95 eV and (−1/−2) 0.19 eV below HSE06's conduction-band bottom.", "At a charge of 0, with three unpaired electrons and 86% of the atoms' spin on one Cr, it has 4 As at 2.51 Å, where Al had 4 As at 2.47 Å. At a charge of −1, with four unpaired electrons and 95% of the atoms' spin on one Cr, it has 4 As at 2.56 Å, where Al had 4 As at 2.47 Å.", "In DD-RSH-CAM some of the charge is in a band at a charge of +2 and −3, so those are left out.", "The defect's own relaxation in DD-RSH-CAM gained 0.25 eV at +3, 0.09 eV at +1, 0.02 eV at 0, 0.04 eV at −1 and 0.02 eV at −2.", "At a charge of 0 the defect can capture an electron from the conduction-band bottom, which frees 1.57 eV. The atoms then move, by 2.7 amu^½ Å in mass-weighted distance, and give 0.20 eV to phonons, so the emission peaks at 1.37 eV. Of that relaxation, 0.04 eV is the correction for the cell's size, mostly for the ions' polarisation beyond it. The motion and its forces are only those within the cell. By the forces that set off that motion, the phonons' mean energy is 28 meV, and so the Huang–Rhys factor is 7.1. That makes the band 0.17 eV wide at half its height in the cold, and 0.25 eV at 300 K. The two states' parabolas cross 2.4 eV up, which is the classical barrier to capture without light. Any error in DD-RSH-CAM's gap passes into these energies. Stiff modes rule the phonons' mean energy, so the Huang–Rhys factor is a lower bound. This isn't the light of a transition within Cr's own d or f shells, which wasn't calculated. This hybrid's light, as it's calculated here, wasn't checked against measurement.", "Where Cr has a partly filled d or f shell, its levels are less sure, since its starting structures and spins come from semilocal functionals, and a hybrid too can misplace such a shell."]}, "run_times": ["HSE06 single point, with a search for lower states, in our DFT code, 2 runs (48 atoms): 164 to 548 s each on 8 vCPUs (AMD EPYC, Intel Xeon).", "HSE06 relaxation, with a search for lower states, in our DFT code, 11 runs (48 atoms): 103 to 1,266 s each on 8 vCPUs (AMD EPYC, Intel Xeon).", "HSE06 band edges of the host in our DFT code, 2 runs (8 atoms): 9 to 19 s each on 16 vCPUs (AMD EPYC, Intel Xeon).", "HSE06 relaxation of the host's own cell in our DFT code (8 atoms): 13 s on 8 vCPUs (AMD EPYC).", "DD-RSH-CAM single point, with a search for lower states, in our DFT code, 2 runs (48 atoms): 295 to 1,116 s each on 8 vCPUs (Intel Xeon).", "DD-RSH-CAM relaxation, with a search for lower states, in our DFT code, 11 runs (48 atoms): 132 to 2,087 s each on 8 vCPUs (AMD EPYC, Intel Xeon).", "DD-RSH-CAM band edges of the host in our DFT code, 2 runs (8 atoms): 11 to 12 s each on 16 vCPUs (AMD EPYC).", "DD-RSH-CAM relaxation of the host's own cell in our DFT code (8 atoms): 19 s on 8 vCPUs (AMD EPYC).", "HSE06 single point of a reference in our DFT code, 2 runs (1 to 2 atoms): 7 to 29 s each on 8 vCPUs (AMD EPYC).", "r²SCAN single point, with a search for lower states, in our DFT code, 5 runs (48 atoms): 41 to 187 s each on 8 vCPUs (AMD EPYC, Intel Xeon).", "r²SCAN single point of a reference in our DFT code, 2 runs (1 to 2 atoms): 4 to 8 s each on 8 vCPUs (AMD EPYC)."]}